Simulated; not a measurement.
{"formula": "HoCuAs2", "space_group": "P4/nmm", "property": "relaxed structure and formation energy", "method": {"name": "r²SCAN", "program": "our DFT code", "known_error": "On compounds of trivalent lanthanides with 4f in the core in our tests, it missed measured volumes by 1.5% and five formation enthalpies by 0.1 eV per atom on average. Its competing phases and elements may have used one too. Put on one zero, their energies agreed within 0.13 meV per atom in nine of ten, but about one magnetic run in fifty ended in another state."}, "notes": ["A learned potential took the relaxation's first steps, and DFT finished it. No distortion of lower symmetry was looked for, except any that an order of spins or orbitals brings, so the crystal may be unstable against one.", "The hull is built from a list of measured and predicted phases of these elements, in the same method. Most of those were relaxed by a learned potential and then loosely by DFT, which in a few left the potential's cell as it was.", "The states at the Fermi level are averaged over about 0.1 eV.", "A label such as As1 counts that element's sites, in the structure's order.", "Our list of phases has no other structure of this formula, so none was compared.", "Ho is calculated as trivalent, with its 4f electrons held in the core, so their moment and levels are left out. Its PAW file is pslibrary's, regenerated with an added f projector that was set by agreement with VASP.", "Holding 4f in the core leaves false steps in formation energy from one lanthanide to the next. The energy above the hull mostly cancels these steps. A frozen 4f shell overstates the lanthanides' contraction. In our r²SCAN tests against measured cells, insulators' volumes were typically 2% too large with Pr or Nd and 1 to 2% too small with Dy to Tm, against 0.5% too large with Y, La or Lu."], "structure": {"origin_choice": 2, "cell": {"a": 3.867, "c": 9.837}, "sites": [["Ho", "2c", 0.25, 0.25, 0.2645], ["Cu", "2a", 0.75, 0.25, 0], ["As", "2b", 0.75, 0.25, 0.5], ["As", "2c", 0.25, 0.25, 0.8405]], "relaxed_in": "r²SCAN", "before_relaxation": {"source": "a calculated one from the Materials Project", "space_group": "P4/nmm", "origin_choice": 2, "cell": {"a": 3.863, "c": 9.873}, "sites": [["Ho", "2c", 0.25, 0.25, 0.2636], ["Cu", "2a", 0.75, 0.25, 0], ["As", "2b", 0.75, 0.25, 0.5], ["As", "2c", 0.25, 0.25, 0.8405]]}}, "values": {"formation_energy_eV_per_atom": -0.936, "energy_above_hull_meV_per_atom": 0, "band_gap_eV": 0.0, "states_at_fermi_level_per_eV_per_atom": 0.19, "unenhanced_sommerfeld_coefficient_mJ_per_K2_per_mol_of_atoms": 0.45, "density_g_per_cm3": 8.54, "volume_Å3_per_atom": 18.38, "magnetic_order_without_4f_moments": "none", "dimensions_of_bonding": 3, "is_polar": false, "nearest_neighbours_Å": {"Cu–As": 2.49, "As–As": 2.73, "Ho–As": 2.92}, "neighbours": {"Ho": "8 As (4 at 2.92 and 4 at 3.02 Å) and 4 Cu at 3.24 Å", "Cu": "4 As at 2.49 Å, 4 Cu at 2.73 Å and 4 Ho at 3.24 Å [CuAs₄ tetrahedron, angles 102 to 113°]", "As1": "4 As at 2.73 Å and 4 Ho at 3.02 Å", "As2": "4 Cu at 2.49 Å and 4 Ho at 2.92 Å"}, "shortest_distances_of_other_pairs_Å": {"Ho–Ho": 3.87}, "lowest_mixture_of_other_formulas": [{"formula": "HoAs", "space_group": "Fm-3m", "share_of_atoms": 0.5, "formation_energy_eV_per_atom": -1.811, "structure_is_from": "the Materials Project"}, {"formula": "CuAs10", "space_group": "P-1", "share_of_atoms": 0.275, "formation_energy_eV_per_atom": -0.011, "structure_is_by_analogy": true}, {"formula": "Cu", "share_of_atoms": 0.225}], "energy_above_that_mixture_meV_per_atom": -27}, "measured": ["The measured magnetic order of its Ho atoms is antiferromagnetic, in an incommensurate pattern, k = (0.121, 0.041, 0.376), at 1.5 K, by neutron diffraction, on a polycrystal (Zhao et al., arXiv:1603.03704, 2016). The calculation holds the 4f electrons of Ho in the core, and so leaves out their moments.", "The measured Néel temperature of its Ho atoms is 4.41 K, by neutron diffraction, on a polycrystal (Zhao et al., arXiv:1603.03704, 2016). The calculation holds the 4f electrons of Ho in the core, and so leaves out their moments.", "A real order can be non-collinear, or repeat over a longer distance than any of the few arrangements that are calculated.", "Measured: volume 18.34 Å³/atom (diffraction)."], "notes_on_the_results": {"notes": ["The formation energy is relative to hcp Ho (taken without spin, though weak 5d moments would lower it by about 20 meV per atom), fcc Cu and black As (not its usual form).", "The relaxed crystal is itself among the listed phases, one from the Materials Project, and the Materials Project or the COD lists a sample in its space group.", "No lower state came from starting with parallel spins.", "Its electrons could fill whole bands, but these overlap the next by at least 0.88 eV."]}, "run_times": {"relaxation_and_ground_state": ["The learned potential PET-OMat, first guess at the structure, which DFT may not use (8 atoms): 10 s on 4 vCPUs (Intel Xeon).", "Our DFT code, r²SCAN single point, 5 runs (8 atoms): from 8 s (256 k-points, spin-polarised, light settings) to 26 s (588 k-points) on 4 vCPUs, summing to 72 s.", "Our DFT code, r²SCAN relaxation (8 atoms, 256 k-points, 5 steps): 19 s on 4 vCPUs (Intel Xeon 6975P-C).", "Our DFT code, r²SCAN single point with band energies (8 atoms, 294 k-points, bands at 160 k-points): 23 s on 4 vCPUs (Intel Xeon Platinum 8488C).", "Together these used 8.3 vCPU-minutes."]}}